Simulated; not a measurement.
{"formula": "Ti3AlC", "space_group": "Cmcm", "property": "electric field gradients and quadrupole couplings", "method": {"name": "r²SCAN", "program": "dft", "known_error": "In our tests on 74 crystals, 83 quadrupole couplings of various elements lay typically 10% from the measured ones, and within 25% four times in five, though small ones can be far off."}, "notes": ["The gradients are for atoms at rest. Vzz is the tensor's principal value of largest size. A coupling is the size of eQVzz/h, for the isotope's tabulated quadrupole moment Q (Stone, IAEA, INDC(NDS)-0833, 2021). A site's number counts its element's sites in the structure's order."], "caution": "Some of these results are doubtful; see the notes after them.", "structure": {"cell": {"a": 3.11, "b": 10.825, "c": 8.527}, "sites": [["Ti", "4c", 0, 0.0335, 0.25], ["Ti", "8f", 0, 0.3728, 0.0354], ["Al", "4c", 0, 0.7502, 0.25], ["C", "4a", 0, 0, 0]], "relaxed_in": "r²SCAN", "starting_structure": "a calculated one from the Open Quantum Materials Database"}, "values": {"sites": {"Ti1": {"Vzz_1e21_V_per_m2": 7.43, "asymmetry": 0.75, "isotope": "49Ti", "quadrupole_coupling_size_MHz": 44.4, "highest_NQR_line_MHz": 8.94}, "Ti2": {"Vzz_1e21_V_per_m2": 5.44, "asymmetry": 0.26, "isotope": "49Ti", "quadrupole_coupling_size_MHz": 32.5, "highest_NQR_line_MHz": 6.91}, "Al": {"Vzz_1e21_V_per_m2": 3.01, "asymmetry": 0.62, "Vzz_axis": "along a", "isotope": "27Al", "quadrupole_coupling_size_MHz": 10.7, "highest_NQR_line_MHz": 3.01}, "C": {"Vzz_1e21_V_per_m2": 0.46, "asymmetry": 0.55}}}, "ground_state": {"method": "r²SCAN", "program": "dft", "energy_above_hull_meV_per_atom": 0, "magnetic_order": "none"}, "notes_on_the_results": {"notes": ["By Löwdin's projections, Al's p orbital along the axis of Vzz holds 0.76 electrons, and the two across it 0.98 each on average. These counts move charge from anions to cations, so they compare only between sites with like neighbours, and to about 0.03 electron. In our tests such counts followed large changes of a gradient, but not always those of about 10%.", "At Ti1, Ti2 and C, a coarser mesh of k-points may change the gradient by up to a quarter, or by 0.04 × 10²¹ V/m² where it is small."]}, "run_times": {"this_property": ["r²SCAN single point with electric field gradients, 2 runs (10 atoms): 10 s (1,280 k-points) and 16 s (3,024 k-points) on 16 vCPUs (AMD EPYC).", "r²SCAN single point (10 atoms, 648 k-points): 24 s on 4 vCPUs (AMD EPYC).", "Together these used 8.5 vCPU-minutes."]}}